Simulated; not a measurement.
{"formula": "NiMnIn2O6", "space_group": "P2_1/c", "property": "refractive index and optical absorption", "method": {"name": "r²SCAN+U by independent particles, moved to HSE06's gap, without excitons, local fields, phonons or spin–orbit coupling", "program": "dft", "known_error": "We have no test on magnets, and in our tests on 54 other crystals with direct gaps over 1.2 eV, it missed the refractive index measured below the gap by 3% on average."}, "notes": ["In a magnet one shift for all transitions is crude, and those within an ion's own shell, which colour many such crystals, are missing.", "Spin–orbit coupling, which is left out, may change the gap and this spectrum.", "The onsets share the error of HSE06's gap. In our tests on 44 magnetic insulators of 3d metals, HSE06 missed the measured gap, mostly an edge of absorption, by 0.7 eV on average, and was usually too wide.", "Coordinates of k are in the reciprocal axes of the conventional cell.", "The remaining notes are on the crystal's structure and ground state.", "In our tests on oxides, the gap in r²SCAN with a U missed measured ones by 0.5 eV on average, and was about as often too wide as too narrow.", "r²SCAN+U can choose the wrong magnetic order, or give one to a crystal that really has none."], "structure": {"cell": {"a": 5.139, "b": 5.352, "c": 9.136, "beta": 124.02}, "sites": [["Ni", "2a", 0, 0, 0], ["Mn", "2d", 0.5, 0, 0.5], ["In", "4e", 0.2246, 0.0631, 0.7472], ["O", "4e", 0.1406, 0.1896, 0.4377], ["O", "4e", 0.2448, 0.7062, 0.4281], ["O", "4e", 0.3882, 0.0577, 0.2621]], "relaxed_in": "r²SCAN+U (U = 2.4 eV on Ni and 1.7 eV on Mn)", "starting_structure": "a calculated one from the Materials Project"}, "values": {"refractive_index_at_long_wavelengths": 2.36, "electronic_permittivity": 5.59, "refractive_index_at_589_nm": 2.52, "refractive_index_at_589_nm_by_polarisation": {"at 9° from c": 2.49, "nearly perpendicular to the bc plane": 2.53, "along b": 2.55}, "birefringence_at_long_wavelengths": 0.046, "birefringence_at_589_nm": 0.061, "abbe_number": 9.7, "onset_of_direct_absorption_at_1_per_μm_eV": 3.02, "onset_above_band_gap_eV": 0.28, "onset_of_direct_absorption_at_10_per_μm_eV": 3.23, "direct_absorption_at_589_nm_per_μm": 0, "efficiency_of_an_ideal_solar_cell_0.5_μm_thick_by_direct_absorption_percent": 4.3}, "ground_state": {"method": "r²SCAN+U", "program": "dft", "energy_above_hull_meV_per_atom": 43, "magnetic_order": "ferromagnetic"}, "notes_on_the_results": {"notes": ["Every transition is moved up by 0.97 eV, which makes the least direct gap 2.90 eV, as in HSE06. The band gap in HSE06 is 2.74 eV, and without phonons nothing is absorbed between the two.", "The transition across r²SCAN+U's least direct gap, at the zone-boundary point k = (0.5, 0, 0), is weak: its Kane energy 2|p|²/m is 0.30 eV, as a mean over polarisations. That is summed over the 2 transitions within about 0.03 eV of the lowest. The first transition at that point whose mean Kane energy is 1 eV or more lies 0.59 eV higher.", "Some polarisation reaches 1 per μm at 2.97 eV, and at 3.17 eV all of them do, a spread of 0.19 eV. The first polarisation lies along b and the last at 15° from c, 90° apart.", "Up to 10 eV, the mean ε₂, smoothed, has peaks of 5.1 at 3.6 eV and 6.0 at 4.8 eV.", "Sunlight (AM1.5G) offers 3.7 mA/cm² above the band gap of 2.74 eV, of which a film 500 nm thick on a mirror, with no reflection at its front, absorbs 1.9 by direct transitions. With only the radiative loss of a perfect absorber with that gap, a film's efficiency would be 4.3%."]}, "run_times": {"this_property": ["HSE06 single point with band energies (20 atoms, 36 k-points, bands at 8 k-points, spin-polarised): 48 s on 16 vCPUs (AMD EPYC).", "r²SCAN+U single point with independent-particle optics, 2 runs (20 atoms, 200 k-points, spin-polarised): 4.8 min (1 k-point for the optics, 47 empty bands) and 52 min (71 empty bands) on 4 vCPUs (Intel Xeon).", "Together these used 4.0 vCPU-hours."]}}